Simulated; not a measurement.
{"formula": "VO2", "space_group": "P4/ncc", "property": "phonon spectrum", "method": {"name": "harmonic phonons by finite displacements in r²SCAN+U", "program": "The DFT code for the forces and phonopy 4.13 for the interpolation, with our own scripts for the force constants and sums", "known_error": "In our tests of r²SCAN on magnetic insulators, mostly with a U, the highest optical frequency at Γ, without any longitudinal shift, was typically 1% from the measured one and at worst 35% (17 crystals), and the entropy, which lacks the spins' part, up to 22% too low (4)."}, "notes": ["The force constants are from frozen waves at 6 distinct wavevectors, on a superlattice that is at least 15 Å across.", "The LO–TO splitting is from Born charges and ε∞ found by perturbation theory with PBEsol+U, on the crystal as relaxed in PBEsol+U, with a U of 2.4 eV on V, so the longitudinal modes and the highest frequency are less sure than the rest.", "The sums over the modes are given whether or not the crystal survives to each temperature, and leave out anharmonicity, thermal expansion and the spins' part.", "An instability between the calculated wavevectors could be missed, as could a weak one to a uniform strain.", "The Debye temperature is that of a Debye spectrum with the same mean frequency, and can lie far from the usual one, which rests on the sound waves.", "The dispersion's lines are in the reciprocal axes of the conventional cell, and run from Γ up to the wave that doubles the primitive cell. A point with * is interpolated, which is least sure for the lowest branches, and can make a real mode imaginary. At ζ = 0 the longitudinal modes have their shift for that direction. Only the lowest and the highest modes are listed, and … stands for the rest.", "The remaining notes are on the crystal's structure and ground state.", "r²SCAN+U can choose the wrong magnetic order, or give one to a crystal that really has none.", "A U can give moments to a compound with one d electron that really has none, as it does the metal SrVO₃, and VO₂, whose ions really pair."], "caution": "The crystal's structure or ground state is in some doubt; see the notes after the results.", "values": {"has_imaginary_modes": false, "highest_frequency_cm-1": 931, "optical_frequencies_at_gamma_cm-1": [98, 120, 123, 140, 142, 142, 145, 145, 148, 153, 159, 168, 168, 172, 176, 176, 179, 182, 185, 190, 190, 198, 198, 201, 211, 213, 213, 222, 224, 224, 233, 234, 241, 241, 251, 251, 265, 268, 269, 278, 286, 286, 290, 290, 297, 298, 298, 305, 305, 313, 314, 319, 319, 320, 320, 323, 323, 323, 324, 324, 326, 326, 331, 338, 338, 347, 348, 348, 352, 352, 355, 359, 363, 365, 367, 371, 371, 373, 373, 385, 407, 409, 409, 411, 412, 419, 426, 426, 429, 433, 439, 439, 448, 453, 463, 466, 466, 483, 483, 494, 501, 504, 504, 509, 516, 517, 518, 519, 521, 523, 564, 564, 564, 564, 565, 630, 631, 643, 645, 647, 647, 651, 651, 707, 712, 824, 826, 830, 843, 860, 860, 866, 866, 870, 870, 877, 877, 884, 894, 906, 931], "frequencies_at_zone_boundary_cm-1": {"M": [69, 69, 79, 79, 110, 110, 152, 152, 154, 154, 159, 159, 164, 164, 166, 166, 173, 173, 174, 174, 178, 178, 189, 189, 212, 212, 223, 223, 224, 224, 231, 231, 241, 241, 241, 241, 243, 243, 250, 250, 262, 262, 272, 272, 276, 276, 286, 286, 294, 294, 302, 302, 303, 303, 306, 306, 314, 314, 318, 318, 325, 325, 326, 326, 330, 330, 332, 332, 350, 350, 355, 355, 358, 358, 360, 360, 362, 362, 367, 367, 378, 378, 398, 398, 416, 416, 418, 418, 422, 422, 422, 422, 436, 436, 446, 446, 459, 459, 471, 471, 498, 498, 505, 505, 506, 506, 515, 515, 519, 519, 528, 528, 564, 564, 564, 564, 571, 571, 631, 631, 638, 638, 660, 660, 664, 664, 693, 693, 821, 821, 828, 828, 860, 860, 871, 871, 883, 883, 891, 891, 893, 893, 920, 920], "X": [71, 71, 73, 73, 127, 127, 129, 129, 148, 148, 153, 153, 166, 166, 170, 170, 177, 177, 181, 181, 183, 183, 194, 194, 196, 196, 202, 202, 219, 219, 221, 221, 234, 234, 243, 243, 249, 249, 263, 263, 264, 264, 272, 272, 282, 282, 282, 282, 292, 292, 294, 294, 301, 301, 310, 310, 314, 314, 321, 321, 327, 327, 328, 328, 343, 343, 346, 346, 347, 347, 352, 352, 354, 354, 360, 360, 367, 367, 373, 373, 375, 375, 389, 389, 408, 408, 420, 420, 424, 424, 430, 430, 439, 439, 452, 452, 465, 465, 467, 467, 496, 496, 506, 506, 508, 508, 514, 514, 515, 515, 519, 519, 563, 563, 564, 564, 568, 568, 631, 631, 636, 636, 651, 651, 662, 662, 702, 702, 824, 824, 829, 829, 868, 868, 868, 868, 876, 876, 879, 879, 898, 898, 926, 926], "Z": [86, 86, 86, 86, 113, 113, 139, 139, 149, 149, 149, 149, 150, 150, 166, 166, 174, 174, 174, 174, 189, 189, 189, 189, 192, 192, 224, 224, 224, 224, 227, 227, 233, 233, 248, 248, 262, 262, 262, 262, 281, 281, 281, 281, 281, 281, 292, 292, 292, 292, 296, 296, 310, 310, 310, 310, 320, 320, 321, 321, 326, 326, 326, 326, 334, 334, 351, 351, 355, 355, 358, 358, 358, 358, 366, 366, 366, 366, 383, 383, 387, 387, 387, 387, 390, 390, 394, 394, 395, 395, 395, 395, 448, 448, 448, 448, 448, 448, 466, 466, 468, 468, 468, 468, 497, 497, 509, 509, 514, 514, 524, 524, 586, 586, 621, 621, 621, 621, 626, 626, 626, 626, 650, 650, 682, 682, 746, 746, 824, 824, 837, 837, 863, 863, 863, 863, 874, 874, 874, 874, 887, 887, 921, 921], "R": [89, 89, 89, 89, 121, 121, 121, 121, 149, 149, 149, 149, 172, 172, 172, 172, 183, 183, 183, 183, 201, 201, 201, 201, 217, 217, 217, 217, 226, 226, 226, 226, 240, 240, 240, 240, 250, 250, 250, 250, 266, 266, 266, 266, 288, 288, 288, 288, 289, 289, 289, 289, 301, 301, 301, 301, 321, 321, 321, 321, 331, 331, 331, 331, 338, 338, 338, 338, 352, 352, 352, 352, 364, 364, 364, 364, 377, 377, 377, 377, 378, 378, 378, 378, 393, 393, 393, 393, 417, 417, 417, 417, 449, 449, 449, 449, 455, 455, 455, 455, 476, 476, 476, 476, 507, 507, 507, 507, 513, 513, 513, 513, 600, 600, 600, 600, 624, 624, 624, 624, 648, 648, 648, 648, 686, 686, 686, 686, 827, 827, 827, 827, 869, 869, 869, 869, 876, 876, 876, 876, 910, 910, 910, 910], "A": [118, 118, 118, 118, 125, 125, 125, 125, 144, 144, 144, 144, 152, 152, 152, 152, 174, 174, 174, 174, 210, 210, 210, 210, 213, 213, 213, 213, 236, 236, 236, 236, 241, 241, 241, 241, 266, 266, 266, 266, 268, 268, 268, 268, 281, 281, 281, 281, 297, 297, 297, 297, 309, 309, 309, 309, 317, 317, 317, 317, 318, 318, 318, 318, 331, 331, 331, 331, 348, 348, 348, 348, 356, 356, 356, 356, 375, 375, 375, 375, 375, 375, 375, 375, 395, 395, 395, 395, 418, 418, 418, 418, 455, 455, 455, 455, 459, 459, 459, 459, 483, 483, 483, 483, 504, 504, 504, 504, 511, 511, 511, 511, 606, 606, 606, 606, 613, 613, 613, 613, 660, 660, 660, 660, 677, 677, 677, 677, 825, 825, 825, 825, 863, 863, 863, 863, 892, 892, 892, 892, 902, 902, 902, 902]}, "dispersion_cm-1": {"(ζ, 0, 0)": {"ζ = 0": [0, 0, 0, 98, 120, 123, 140, 142, 142, 145, 145, 148, 153, 159, 168, 168, 171, 176, 176, 179, "…", 884, 894, 906, 918, 931], "ζ = 1/4*": [36, 37, 69, 101, 105, 120, 128, 142, 142, 144, 157, 158, 160, 165, 165, "…", 882, 894, 904, 920, 930], "ζ = 1/2": [71, 71, 73, 73, 127, 127, 129, 129, 148, 148, 153, 153, 166, 166, 170, 170, 177, 177, 181, 181, 183, 183, 194, 194, 196, 196, 202, 202, 219, 219, "…", 868, 868, 868, 868, 876, 876, 879, 879, 898, 898, 926, 926]}, "(ζ, ζ, 0)": {"ζ = 0": [0, 0, 0, 98, 120, 123, 140, 142, 142, 145, 145, 148, 153, 159, 168, 168, 171, 176, 176, 179, "…", 884, 894, 906, 918, 931], "ζ = 1/4*": [47, 48, 94, 98, 102, 111, 122, 142, 148, 151, 153, 162, 164, 164, 165, "…", 890, 893, 901, 919, 928], "ζ = 1/2": [69, 69, 79, 79, 110, 110, 152, 152, 154, 154, 159, 159, 164, 164, 166, 166, 173, 173, 174, 174, 178, 178, 189, 189, 212, 212, 223, 223, 224, 224, "…", 871, 871, 883, 883, 891, 891, 893, 893, 920, 920]}, "(0, 0, ζ)": {"ζ = 0": [0, 0, 0, 98, 120, 123, 140, 142, 142, 145, 145, 148, 153, 159, 168, 168, 172, 176, 176, 179, 182, "…", 877, 877, 884, 894, 906, 931], "ζ = 1/4*": [41, 41, 93, 102, 124, 124, 126, 128, 142, 144, 144, 150, 157, 160, 160, 163, 166, 177, 181, "…", 876, 876, 885, 891, 912, 928], "ζ = 1/2": [86, 86, 86, 86, 113, 113, 139, 139, 149, 149, 149, 149, 150, 150, 166, 166, 174, 174, 174, 174, 189, 189, 189, 189, 192, 192, 224, 224, 224, 224, 227, 227, 233, 233, 248, 248, 262, 262, 262, 262, "…", 837, 837, 863, 863, 863, 863, 874, 874, 874, 874, 887, 887, 921, 921]}}, "density_of_states": {"bin_width_cm-1": 50, "percent_of_modes": [0, 2, 5, 9, 9, 11, 13, 10, 7, 6, 6, 3, 4, 3, 1, 0, 3, 6, 2]}, "mean_frequency_cm-1": 408, "mean_frequency_by_element_cm-1": {"V": 334, "O": 444}, "debye_temperature_of_the_mean_frequency_K": 782, "widest_gap_cm-1": 73, "branch_groups": [{"branches": 128, "range_cm-1": [0, 748], "kinetic_energy_percent": {"O": 65, "V": 35}}, {"branches": 4, "range_cm-1": [821, 843], "kinetic_energy_percent": {"O": 75, "V": 25}}, {"branches": 12, "range_cm-1": [860, 931], "kinetic_energy_percent": {"O": 82, "V": 18}}], "zero_point_energy_meV_per_atom": 75.8, "vibrational_free_energy_meV_per_atom": {"50 K": 76, "100 K": 75, "200 K": 69, "298 K": 55, "600 K": -19, "1000 K": -172}, "vibrational_entropy_J_per_K_mol_atoms": {"50 K": 0.5, "100 K": 2.9, "200 K": 9.6, "298 K": 16.0, "600 K": 30.5, "1000 K": 42.5}, "isochoric_heat_capacity_J_per_K_mol_atoms": {"50 K": 1.5, "100 K": 6.0, "200 K": 13.8, "298 K": 18.0, "600 K": 22.7, "1000 K": 24.1}, "isochoric_specific_heat_at_298_K_J_per_g_K": 0.652, "mean_on_site_force_constant_N_per_m": {"V": 442, "O": 233}, "rms_displacement_along_one_axis_at_298_K_Å": {"V": 0.063, "O": 0.083}, "rms_displacement_along_one_axis_at_0_K_Å": {"V": 0.037, "O": 0.057}, "rms_displacement_by_axis_at_298_K_Å": {"V": {"c": 0.059, "perpendicular to c": 0.065}, "O": {"c": 0.082, "perpendicular to c": 0.083}}}, "measured": ["Measured on VO2.00 (alloy): Debye temperature 700 K (powder, calorimetric, from heat capacity at 150 K, semiconducting phase).", "Measured on VO2 (phase not stated): Debye temperature 700 K (powder, calorimetric, from heat capacity at 150 K, insulating phase).", "Measured: heat capacity 62.59 J/(mol K) (A (low-temperature), 298 K).", "Measured on VO2 (low-temperature phase, P21/c): highest zone-centre phonon 710 cm⁻¹ (infrared-active, E perpendicular to a_m, infrared spectroscopy).", "Measured: standard entropy 51.46 J/(mol K) (A (low-temperature), 298 K)."], "structure": {"origin_choice": 2, "cell": {"a": 8.463, "c": 7.63}, "sites": [["V", "16g", 0.0475, 0.7272, 0.1256], ["O", "16g", 0.0905, 0.0889, 0.3757], ["O", "16g", 0.0981, 0.744, 0.3756]], "relaxed_in": "r²SCAN+U (U = 1 eV on V)", "starting_structure": "a calculated one from the Materials Project"}, "ground_state": {"method": "r²SCAN+U", "program": "dft", "energy_above_hull_meV_per_atom": 15, "magnetic_order": "antiferromagnetic"}, "notes_on_the_results": {"notes": ["The optical frequencies at Γ are without the shift of the longitudinal modes, which takes none above the highest.", "The zone's boundary is listed only where a wave doubles the cell. The softest mode there has 63% of its kinetic energy on V and 37% on O, and moves the atoms mostly along c.", "The forces are those of its calculated antiferromagnetic order at 0 K.", "The remaining notes are on the crystal's structure and ground state.", "The crystal lies 15 meV per atom above another structure of this formula, one from our own calculations in space group P2_1/c.", "Another structure of this formula, a measured one (COD 3000344) in space group P2_1/c, lies 6 meV per atom below the crystal."]}, "run_times": {"this_property": ["r²SCAN+U single point, 84 runs (spin-polarised): from 53 s (48 atoms, 4×4×4 k-mesh) to 7.2 min (96 atoms, 32 k-points) on 16 vCPUs (AMD EPYC), summing to 6.5 h.", "PBEsol+U single point, 4 runs (48 atoms, spin-polarised): from 8 s (3×3×3 k-mesh) to 39 s (128 k-points) on 16 vCPUs (AMD EPYC), summing to 87 s.", "PBEsol+U search for the lowest filling of the orbitals (48 atoms, 4 k-points, spin-polarised, light settings): 40 s on 4 vCPUs (AMD EPYC).", "PBEsol+U relaxation, 2 runs (48 atoms, spin-polarised): 23 s (36 k-points, 2 steps) and 26 s (3×3×3 k-mesh, 6 steps) on 16 vCPUs (AMD EPYC).", "PBEsol+U single point with band energies, 2 runs (48 atoms, 5×5×5 k-mesh, spin-polarised): 38 s (bands at 22 k-points) and 52 s (bands at 53 k-points) on 16 vCPUs (AMD EPYC).", "PBEsol+U DFPT permittivity and Born charges with their ground state (48 atoms, 54 k-points, 96-point k-mesh for the field's response in a reduced basis, spin-polarised): 16 min on 32 vCPUs (AMD EPYC).", "phonopy, phonon spectrum and thermal properties from given force constants (48 atoms): 9 s on 4 vCPUs (AMD EPYC).", "phonopy, phonon density of states from given force constants (48 atoms): 3 s on 4 vCPUs (AMD EPYC).", "phonopy, phonon dispersion from given force constants (48 atoms): 3 s on 4 vCPUs (AMD EPYC).", "Together these used 113 vCPU-hours."]}}